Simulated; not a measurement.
{"formula": "La6Sb5Te", "space_group": "C2/m", "property": "orbital make-up of the electronic states", "method": {"name": "r²SCAN+rVV10, with Löwdin's projections of the states", "program": "our DFT code", "known_error": "In our tests on 61 crystals, our DFT code and VASP agreed within 0.05 eV on a centre and 1 point on a share nine times in ten, but another choice of orbitals often changes a share by 10 to 60% of itself, and typically moves a centre by 0.1 eV, or by 0.3 for an early metal's d and 0.7 for a metal's p."}, "notes": ["Our DFT code projects the states on free atoms' orbitals, made orthogonal by Löwdin's method, and our own script averages over energy, so counts and shares are approximate.", "A shell's centre is the mean energy of the middle 80% of its filled states, over all its element's atoms, and its marks are the means around their 10% and 90% points. Its count includes its share of the bonds, so a formally empty shell has one too.", "Energies are from the Fermi level, and states are counted down to −12 eV, or −17 for La 5d, Sb 5s, Sb 5p, Te 5s and Te 5p. A shell may have gaps between its marks, so its centre is a mean and needn't be a level. Weight in a distant band can pull a mark far out, and the centre too.", "Densities of states are of both spins, and are converged to about 5%, except beside narrow peaks and in dips. Those at the Fermi level are averaged over about 0.1 eV, so beside a steep edge they take in its tail.", "The rest of the states lies in shells that aren't named, such as most elements' outer s, or in no orbital, as between the atoms. Most metals' empty p shells aren't projected on, so their neighbours' counts and shares take in part of that weight.", "The d shell of La is wide enough to take in part of the neighbours' states, so its weight in the filled states and at the Fermi level can be too high.", "The f shell of La is empty in the free atom, so its count is mixed in from other states, and its weight in the filled states and at the Fermi level depends much on the projection.", "These states are calculated without spin–orbit coupling, which would split Sb 5p and Te 5p."], "structure": {"cell": {"a": 7.986, "b": 13.818, "c": 7.986, "beta": 109.42}, "sites": [["La", "4i", 0.2462, 0, 0.7524], ["La", "8j", 0.2467, 0.1689, 0.2471], ["Sb", "2a", 0, 0, 0], ["Sb", "4g", 0, 0.3349, 0], ["Sb", "4h", 0, 0.167, 0.5], ["Te", "2d", 0, 0.5, 0.5]], "relaxed_in": "r²SCAN+rVV10", "starting_structure": "a calculated one from the Alexandria database"}, "values": {"filled_shells": {"La 5d": {"electrons_per_atom": 2.0, "centre_eV": null, "lower_mark_eV": null, "upper_mark_eV": -1.1}, "La 4f": {"electrons_per_atom": 0.2, "centre_eV": -1.8, "lower_mark_eV": -4.5, "upper_mark_eV": -0.8}, "Sb 5s": {"electrons_per_atom": 1.5, "centre_eV": -8.99, "lower_mark_eV": -9.3, "upper_mark_eV": -8.7}, "Sb 5p": {"electrons_per_atom": 3.8, "centre_eV": -2.17, "lower_mark_eV": -3.1, "upper_mark_eV": -1.4}, "Te 5s": {"electrons_per_atom": 1.6, "centre_eV": -11.82, "lower_mark_eV": -11.8, "upper_mark_eV": -11.7}, "Te 5p": {"electrons_per_atom": 4.5, "centre_eV": -3.58, "lower_mark_eV": -4.0, "upper_mark_eV": -2.4}}, "states_at_the_fermi_level_per_eV_per_atom": 0.23, "mean_states_per_eV_per_atom_in_ranges_from_the_fermi_level": {"−1.5 to 0 eV": 0.26, "−0.3 to 0 eV": 0.18, "0 to 0.3 eV": 0.3, "0 to 1.5 eV": 0.79}, "shares_at_the_fermi_level_percent": {"La 5d": 74, "Sb 5p": 11, "La 4f": 10, "Te 5p": 1, "the rest": 4}, "states_at_the_fermi_level_per_eV_per_atom_of_its_element": {"La 5d": 0.35, "La 4f": 0.045, "Sb 5s": 0.001, "Sb 5p": 0.061, "Te 5s": 0.001, "Te 5p": 0.037}}, "ground_state": {"method": "r²SCAN+rVV10", "program": "our DFT code", "energy_above_hull_meV_per_atom": 0, "magnetic_order": "none"}, "notes_on_the_results": {"notes": ["Part of La 5d lies far down, among the s bands, which pull its lower mark down to −7.4 eV, and can pull its centre too, which comes out at −2.62 eV, so neither is given as a value.", "Within 1.5 eV of the Fermi level the density of states, per eV and atom and averaged over about 0.1 eV, is highest (2.10) at the upper end of that range. Within 1.5 eV of the Fermi level it is lowest (0.026) at −0.70 eV."]}, "run_times": {"this_property": ["Our DFT code, r²SCAN+rVV10 single point with density of states (12 atoms, 180 k-points, 900-point k-mesh for the density of states): 87 s on 16 vCPUs (AMD EPYC)."]}}